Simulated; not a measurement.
{"formula": "C12H19Cl2N3OPd", "space_group": "P-1", "property": "orbital make-up of the electronic states", "method": {"name": "r²SCAN+rVV10, with Löwdin's projections of the states", "program": "our DFT code", "known_error": "In our tests on 61 crystals, our DFT code and VASP agreed within 0.05 eV on a centre and 1 point on a share nine times in ten, but another choice of orbitals often changes a share by 10 to 60% of itself, and typically moves a centre by 0.1 eV, or by 0.3 for an early metal's d and 0.7 for a metal's p."}, "notes": ["Our DFT code projects the states on free atoms' orbitals, made orthogonal by Löwdin's method, and our own script averages over energy, so counts and shares are approximate.", "A shell's centre is the mean energy of the middle 80% of its filled states, over all its element's atoms, and its marks are the means around their 10% and 90% points. Its count includes its share of the bonds, so a formally empty shell has one too.", "What a shell has below the lowest energy that is counted, as in the 2s bands of N, O and F, is left out, so its count can be short.", "Energies are from the valence-band top, and states are counted down to −12 eV. A shell may have gaps between its marks, so its centre is a mean and needn't be a level. Weight in a distant band can pull a mark far out, and the centre too.", "The shares of the highest filled and the lowest empty state are means over any states that are degenerate with them. Those within 0.3 eV can differ, since a flatter band nearby can outweigh that state.", "The rest of the states lies in shells that aren't named, such as most elements' outer s, or in no orbital, as between the atoms. Most metals' empty p shells aren't projected on, so their neighbours' counts and shares take in part of that weight.", "The remaining notes are on the crystal's structure and ground state.", "In a crystal of molecules, the gap in r²SCAN+rVV10 was typically 35 to 45% narrower than by G₀W₀ in our tests."], "structure": {"cell": {"a": 8.693, "b": 8.842, "c": 11.066, "alpha": 69.69, "beta": 79.36, "gamma": 69.45}, "sites": [["N", "2i", 0.0028, 0.1793, 0.106], ["N", "2i", 0.1601, 0.6006, 0.0186], ["N", "2i", 0.4683, 0.2532, 0.3657], ["H", "2i", -0.0342, 0.2667, 0.3165], ["H", "2i", 0.0174, 0.4624, 0.8254], ["H", "2i", 0.043, 0.9825, 0.7177], ["H", "2i", 0.0824, 0.8494, 0.1333], ["H", "2i", 0.1309, 0.693, 0.3645], ["H", "2i", 0.1276, 0.2677, 0.5156], ["H", "2i", 0.1275, 0.9082, 0.4756], ["H", "2i", 0.206, 0.3988, 0.5649], ["H", "2i", 0.2279, 0.1766, 0.9833], ["H", "2i", 0.2655, 0.9014, 0.1111], ["H", "2i", 0.2776, 0.1051, 0.2264], ["H", "2i", 0.2691, 0.3803, 0.1596], ["H", "2i", 0.3077, 0.6179, 0.2687], ["H", "2i", 0.2745, 0.1749, 0.6365], ["H", "2i", 0.3059, 0.967, 0.46], ["H", "2i", 0.364, 0.3937, 1.0009], ["H", "2i", 0.3936, 0.5152, 0.0885], ["H", "2i", 0.3809, 0.6686, 0.4562], ["H", "2i", 0.4424, 0.7984, 0.3076], ["Pd", "2i", 0.3392, 0.7381, 0.7736], ["C", "2i", 0.0052, 0.6229, 0.0815], ["C", "2i", 0.0666, 0.0368, 0.2195], ["C", "2i", 0.098, 0.2387, 0.9969], ["C", "2i", 0.1637, 0.8771, 0.1815], ["C", "2i", 0.1557, 0.7214, 0.9035], ["C", "2i", 0.1703, 0.0817, 0.2909], ["C", "2i", 0.2326, 0.7285, 0.299], ["C", "2i", 0.2346, 0.2773, 0.5471], ["C", "2i", 0.233, 0.9324, 0.4093], ["C", "2i", 0.3062, 0.4641, 0.0697], ["C", "2i", 0.335, 0.7743, 0.3708], ["C", "2i", 0.3645, 0.264, 0.4464], ["O", "2i", 0.0833, 0.2335, 0.3248], ["Cl", "2i", 0.2972, 0.5294, 0.7146], ["Cl", "2i", 0.3783, 0.9401, 0.8421]], "relaxed_in": "r²SCAN+rVV10", "starting_structure": "a measured one from the Crystallography Open Database"}, "values": {"filled_shells": {"N 2p": {"electrons_per_atom": 3.3, "centre_eV": -5.26, "lower_mark_eV": -9.7, "upper_mark_eV": -1.8}, "H 1s": {"electrons_per_atom": 0.7, "centre_eV": -5.18, "lower_mark_eV": -9.3, "upper_mark_eV": -2.2}, "Pd 4d": {"electrons_per_atom": 8.8, "centre_eV": -1.65, "lower_mark_eV": -4.6, "upper_mark_eV": -0.1}, "C 2p": {"electrons_per_atom": 2.9, "centre_eV": -4.89, "lower_mark_eV": -8.7, "upper_mark_eV": -1.6}, "O 2p": {"electrons_per_atom": 4.8, "centre_eV": -3.72, "lower_mark_eV": -8.5, "upper_mark_eV": -0.9}, "Cl 3p": {"electrons_per_atom": 5.5, "centre_eV": -1.71, "lower_mark_eV": -3.7, "upper_mark_eV": -0.2}}, "shares_within_0.3_eV_of_the_valence_band_top_percent": {"Pd 4d": 39, "Cl 3p": 32, "C 2p": 23, "N 2p": 3, "H 1s": 1, "O 2p": 1, "the rest": 1}, "shares_within_0.3_eV_of_the_conduction_band_bottom_percent": {"Pd 4d": 39, "Cl 3p": 28, "C 2p": 11, "N 2p": 2, "H 1s": 1, "the rest": 19}, "shares_of_the_highest_filled_state_percent": {"Pd 4d": 41, "Cl 3p": 39, "C 2p": 16, "N 2p": 2, "H 1s": 1, "the rest": 1}, "shares_of_the_lowest_empty_state_percent": {"Pd 4d": 39, "Cl 3p": 26, "C 2p": 10, "H 1s": 2, "N 2p": 2, "the rest": 21}}, "ground_state": {"method": "r²SCAN+rVV10", "program": "our DFT code", "energy_above_hull_meV_per_atom": 192, "magnetic_order": "none"}, "notes_on_the_results": {"notes": ["The remaining notes are on the crystal's structure and ground state.", "Its volume ends 7% smaller than in the measured structure from which it began. The calculation leaves out thermal and zero-point expansion."]}, "run_times": {"this_property": ["Our DFT code, r²SCAN+rVV10 single point with density of states (76 atoms, 36 k-points, 294-point k-mesh for the density of states): 2.5 min on 16 vCPUs (AMD EPYC)."]}}